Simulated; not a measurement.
{"formula": "V3Co", "space_group": "Pm-3n", "property": "plasma frequency and Fermi velocity", "method": {"name": "r²SCAN", "program": "The DFT code and BoltzTraP2 26.3.1", "known_error": "In our tests on 28 metals, its plasma frequencies missed the measured ones by 13% in the median and were mostly too high, most of all in the magnets Fe and FeSn, at 1.7 and 2.6 times the measured."}, "notes": ["BoltzTraP2 interpolated the bands from 91 irreducible k-points. The sums over the Fermi surface are at 300 K, without spin–orbit coupling. The plasma frequency is Drude's, unscreened. All electrons are taken to have one mean free path λ, which isn't calculated. Correlations that make electrons heavier are left out."], "structure": {"cell": {"a": 4.616}, "sites": [["V", "6c", 0.25, 0, 0.5], ["Co", "2a", 0, 0, 0]], "relaxed_in": "r²SCAN", "starting_structure": "a calculated one from the Materials Project"}, "values": {"plasma_frequency_eV": 3.56, "rms_fermi_velocity_1e5_m_per_s": 3.52, "resistivity_times_mean_free_path_1e-16_ohm_m2": 14.0}, "ground_state": {"method": "r²SCAN", "program": "dft", "energy_above_hull_meV_per_atom": 0, "magnetic_order": "none"}, "run_times": {"this_property": ["r²SCAN single point with band energies, 2 runs (8 atoms, 500 k-points): 4 s (bands at 40 k-points) and 6 s (bands at 91 k-points) on 4 vCPUs (AMD EPYC).", "r²SCAN single point with band energies (8 atoms, 500 k-points, bands at 320 k-points): 12 s on 16 vCPUs (AMD EPYC).", "BoltzTraP2, band interpolation and Boltzmann transport, 2 runs (8 atoms): 6 s (8 bands, 40 irreducible k-points) and 6 s (9 bands, 91 irreducible k-points) on 4 vCPUs (AMD EPYC).", "Together these used 4.7 vCPU-minutes."]}}